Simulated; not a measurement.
{"formula": "Rb3KAu6S5", "space_group": "P31m", "property": "refractive index and optical absorption", "method": {"name": "r²SCAN+rVV10 by independent particles, moved to HSE06's gap, without excitons, local fields, phonons or spin–orbit coupling", "program": "dft", "known_error": "In our tests on 54 crystals with direct gaps over 1.2 eV, it missed the refractive index measured below the gap by 3% on average, while Abbe numbers were about a quarter too high, and absorption near the edge was often only half the measured."}, "notes": ["If p, d or f levels of Au form a band edge, spin–orbit coupling mixes them, which can brighten a weak or forbidden transition, though not one that parity forbids, and can shrink the spread between polarisations.", "The onsets share the error of HSE06's gap. In our tests on 150 semiconductors to which it gave 1 to 4 eV, HSE06 missed the measured gap by 0.3 eV on average, and was up to about 1 eV too narrow in ionic ones.", "Coordinates of k are in the reciprocal axes of the conventional cell.", "The remaining notes are on the crystal's structure and ground state.", "The gap in r²SCAN+rVV10 is typically 20 to 30% too narrow, by our tests."], "caution": "Some of these results are doubtful; see the notes after them.", "values": {"refractive_index_at_long_wavelengths": 2.23, "electronic_permittivity": 4.97, "refractive_index_at_589_nm": 2.35, "refractive_index_at_589_nm_by_polarisation": {"across c": 2.42, "along c": 2.21}, "birefringence_at_long_wavelengths": 0.172, "birefringence_at_589_nm": 0.207, "abbe_number": 13, "onset_of_direct_absorption_at_1_per_μm_eV": 3.21, "onset_above_band_gap_eV": 0.28, "onset_of_direct_absorption_at_10_per_μm_eV": 3.83, "direct_absorption_at_589_nm_per_μm": 0, "efficiency_of_an_ideal_solar_cell_0.5_μm_thick_by_direct_absorption_percent": 2.9}, "structure": {"cell": {"a": 10, "c": 4.896}, "sites": [["Rb", "3c", 0.406, 0, 0], ["K", "1a", 0, 0, 0.3145], ["Au", "6d", 0.1722, 0.725, 0.524], ["S", "2b", "1/3", "2/3", 0.274], ["S", "3c", 0.7646, 0, 0.7773]], "relaxed_in": "r²SCAN+rVV10", "starting_structure": "a calculated one, made by putting other elements into a structure from the Materials Project or the Crystallography Open Database and relaxing it with the learned potential PET-OMat"}, "ground_state": {"method": "r²SCAN+rVV10", "program": "dft", "energy_above_hull_meV_per_atom": 24, "magnetic_order": "none"}, "notes_on_the_results": {"notes": ["Every transition is moved up by 0.63 eV, which makes the least direct gap 2.97 eV, as in HSE06. The band gap in HSE06 is 2.94 eV, and without phonons nothing is absorbed between the two.", "The transition across r²SCAN+rVV10's least direct gap, at a point near k = (0.63, −0.32, 0.01), is weak: its Kane energy 2|p|²/m is 0.07 eV, as a mean over polarisations (0.10 across c and 0.01 along c). That is summed over the 2 transitions within about 0.03 eV of the lowest. The first transition at that point whose mean Kane energy is 1 eV or more lies 0.94 eV higher.", "Some polarisation reaches 1 per μm at 3.17 eV, and at 3.35 eV all of them do, a spread of 0.18 eV. By axis, it is first reached at 3.35 eV across c and 3.17 eV along c.", "Up to 10 eV, the mean ε₂, smoothed by 0.1 eV, has peaks of 4.6 at 4.1 eV, 7.0 at 4.6 eV and 7.5 at 5.7 eV.", "Sunlight (AM1.5G) offers 2.2 mA/cm² above the band gap of 2.94 eV, of which a film 500 nm thick on a mirror, with no reflection at its front, absorbs 1.2. With only the radiative loss of a perfect absorber with that gap, a film's efficiency would be 2.9%.", "Spin–orbit coupling, which is left out, narrows the least direct gap by 0.09 eV, and may move the onsets by as much."]}, "run_times": {"this_property": ["HSE06 single point with band energies (15 atoms, 24 k-points, bands at 3 k-points): 99 s on 16 vCPUs (Intel Xeon).", "r²SCAN+rVV10 single point with independent-particle optics (15 atoms, 54 k-points, 166 bands, k·p interpolation between the k-points): 1.8 min on 4 vCPUs (Intel Xeon).", "r²SCAN+rVV10 single point with independent-particle optics (15 atoms, 54 k-points, 1 k-point for the optics, 28 empty bands): 76 s on 4 vCPUs (Intel Xeon).", "Together these used 38 vCPU-minutes."]}}